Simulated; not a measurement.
{"series": "A film of tetragonal (P4mm) BaTiO₃ (001), 17 cation planes thick, ending in TiO₂, at the polar bulk's lattice, on SrO-ended SrRuO₃(001) and under a second electrode", "what_changes": "the top electrode", "about": "These values are gathered from the members' own records, and the series may have further members that aren't given here. A pair of members is compared in the methods that have both. The methods disagree on it if two put it in opposite orders, each by more than any stated margin, and it's otherwise too close to tell if one is within that margin. Signs are counted likewise. A percentage is null where the mean size is within the margin. Agreement between methods doesn't show that they're right.", "quantities": [{"quantity": "the electron barrier at the top electrode, with the polarisation pointing away from it, with HSE06's band edges, in eV", "methods_and_checks": ["Each is a shorted, periodic stack at 0 K, relaxed in r²SCAN+rVV10 in VASP from one domain, with interfaces that the learned potential PET-MAD proposed. The other methods are single points on that structure. The electrodes are strained onto the film, by amounts and in cells that can differ between members. An alloy is one ordered arrangement. A stack with an electrode of pure Fe, Co or Ni has collinear spin, and any other has no spin, even if it's magnetic. A barrier is the distance from the Fermi level to the film's band edge, extrapolated to its outermost cations along the straight line of the electrostatic potential at its middle's atoms, whose slope is the field. In a polar (001) fluorite that line is fitted with a tail from each face, which falls to 31% a plane, so its field is the one that the middle would have without the faces' distortions. The values with HSE06's edges are r²SCAN+rVV10's, moved by HSE06's shift of the edge in the film's bulk, so for one bulk their changes are r²SCAN+rVV10's own. These ideal interfaces miss our marks against measured ones, which are rough, oxidised and full of defects. Our 52 barriers with HSE06's edges are a mean of 0.6 eV (28%) off, counting three that we couldn't calculate as wholly wrong, and their changes between electrodes 0.47 eV (94%), with 71% of signs right. In GaN the Fermi level always came out too near the valence band, by up to 1.2 eV. In our own tests, HSE06 in the whole stack differed from its edges alone by a mean of 0.15 eV, and by up to 0.7 (25%). An electrode twice as thick moved two stacks' barriers by up to 0.07 eV (3%), and Quantum ESPRESSO matched VASP's PBEsol barriers to a mean of 0.01 eV (under 1%). Faces of nearly the same energy can have very different barriers, and the search can miss a lower one. Between HfO₂, Hf₀.₅Zr₀.₅O₂ and ZrO₂ on one electrode, beyond the usual shift between those films, 30% of the barriers differed by over 0.25 eV (14% of their mean), and the worst by 2.5 eV, which can reverse the change on switching. So such a difference may come from the face that was found, and not from the film or electrode."]}, {"quantity": "the electron barrier at the top electrode, with the polarisation pointing away from it, in eV", "methods_and_checks": ["Each is a shorted, periodic stack at 0 K, relaxed in r²SCAN+rVV10 in VASP from one domain, with interfaces that the learned potential PET-MAD proposed. The other methods are single points on that structure. The electrodes are strained onto the film, by amounts and in cells that can differ between members. An alloy is one ordered arrangement. A stack with an electrode of pure Fe, Co or Ni has collinear spin, and any other has no spin, even if it's magnetic. A barrier is the distance from the Fermi level to the film's band edge, extrapolated to its outermost cations along the straight line of the electrostatic potential at its middle's atoms, whose slope is the field. In a polar (001) fluorite that line is fitted with a tail from each face, which falls to 31% a plane, so its field is the one that the middle would have without the faces' distortions. These ideal interfaces miss our marks against measured ones, which are rough, oxidised and full of defects. Our 52 barriers with HSE06's edges are a mean of 0.6 eV (28%) off, counting three that we couldn't calculate as wholly wrong, and their changes between electrodes 0.47 eV (94%), with 71% of signs right. In GaN the Fermi level always came out too near the valence band, by up to 1.2 eV. In our own tests, HSE06 in the whole stack differed from its edges alone by a mean of 0.15 eV, and by up to 0.7 (25%). An electrode twice as thick moved two stacks' barriers by up to 0.07 eV (3%), and Quantum ESPRESSO matched VASP's PBEsol barriers to a mean of 0.01 eV (under 1%). Faces of nearly the same energy can have very different barriers, and the search can miss a lower one. Between HfO₂, Hf₀.₅Zr₀.₅O₂ and ZrO₂ on one electrode, beyond the usual shift between those films, 30% of the barriers differed by over 0.25 eV (14% of their mean), and the worst by 2.5 eV, which can reverse the change on switching. So such a difference may come from the face that was found, and not from the film or electrode."], "members": [{"member": "Ag(001)", "note": "Its cell has 16 Å², with an electrode strained by up to 3%. Polarised upwards: Its polarisation reversed. It has doubts on the k-mesh and spin. ", "r²SCAN+rVV10": -0.05, "PBEsol": -0.06, "LDA": -0.08, "RPBE": -0.05, "TASK": -0.01}, {"member": "Al(001)", "note": "Its cell has 16 Å², with an electrode strained by up to 1%. Polarised upwards: Its polarisation reversed. It has doubts on a distorted electrode, the k-mesh and spin. ", "r²SCAN+rVV10": -0.29, "PBEsol": -0.29, "LDA": -0.29, "RPBE": -0.28, "TASK": -0.28}, {"member": "Au(001)", "note": "Its cell has 16 Å², with an electrode strained by up to 4%. Polarised upwards: Its polarisation reversed. It has doubts on the k-mesh and carriers that may spill into the film in r²SCAN+rVV10.", "r²SCAN+rVV10": 0.17, "PBEsol": 0.09, "LDA": 0.04, "RPBE": 0.11, "TASK": 0.29}, {"member": "Ir(001)", "note": "Its cell has 16 Å², with an electrode strained by up to 3%. Polarised upwards: Its polarisation reversed. It has doubts on spin and carriers that may spill into the film in r²SCAN+rVV10.", "r²SCAN+rVV10": 0.44, "PBEsol": 0.31, "LDA": 0.28, "RPBE": 0.34, "TASK": 0.57}, {"member": "Pd(001)", "note": "Its cell has 16 Å², with an electrode strained by up to 2%. Polarised upwards: Its polarisation reversed. It has doubts on spin and carriers that may spill into the film in r²SCAN+rVV10.", "r²SCAN+rVV10": 0.5, "PBEsol": 0.38, "LDA": 0.34, "RPBE": 0.41, "TASK": 0.66}, {"member": "Pt(001)", "note": "Its cell has 16 Å², with an electrode strained by up to 1%. Polarised upwards: Its polarisation reversed. It has doubts on spin and carriers that may spill into the film in r²SCAN+rVV10.", "r²SCAN+rVV10": 0.37, "PBEsol": 0.26, "LDA": 0.23, "RPBE": 0.29, "TASK": 0.53}, {"member": "SrO-ended SrMoO₃(001)", "note": "Its cell has 16 Å², with an electrode strained by up to 1%. Polarised upwards: Its polarisation reversed. It has doubts on the k-mesh, spin and carriers that may spill into the film in r²SCAN+rVV10.", "r²SCAN+rVV10": 0.36, "PBEsol": 0.25, "LDA": 0.23, "RPBE": 0.3, "TASK": 0.5}, {"member": "SrO-ended SrRuO₃(001)", "note": "Its cell has 16 Å², with an electrode strained by up to 1%. It has doubts on spin and a band edge that may pin a lower method.", "r²SCAN+rVV10": 1.1, "PBEsol": 0.82, "LDA": 0.78, "RPBE": 0.89, "TASK": 1.31}, {"member": "SrO-ended SrVO₃(001)", "note": "Its cell has 16 Å², with an electrode strained by up to 4%. Polarised upwards: Its polarisation reversed. It has doubts on the k-mesh, spin and carriers that may spill into the film in r²SCAN+rVV10.", "r²SCAN+rVV10": 0.55, "PBEsol": 0.38, "LDA": 0.37, "RPBE": 0.45}, {"member": "TiN(001)", "note": "Its cell has 16 Å², with an electrode strained by up to 6%. Polarised upwards: Its polarisation reversed. It has doubts on the k-mesh, spin, carriers that may spill into the film in r²SCAN+rVV10 and a barrier that electrons in the film probably pin. ", "r²SCAN+rVV10": 0.06, "PBEsol": 0.01, "LDA": 0.01, "RPBE": 0.04, "TASK": 0.14}], "agreement": {"margin": 0.05, "all methods": {"on_each_member's_sign": {"agree": 7, "disagree": 0, "too_close_to_tell": 3}, "on_each_pair's_order": {"agree": 40, "disagree": 0, "too_close_to_tell": 5}}, "PBEsol against r²SCAN+rVV10": {"on_each_member's_sign": {"agree": 8, "disagree": 0, "too_close_to_tell": 2}, "on_each_pair's_order": {"agree": 42, "disagree": 0, "too_close_to_tell": 3}, "mean_difference": -0.106, "mean_absolute_difference_as_percent_of_the_mean_size": 27.2, "mean_absolute_difference_in_changes_between_members_as_percent_of_their_mean_size": 21.1}, "LDA against r²SCAN+rVV10": {"on_each_member's_sign": {"agree": 7, "disagree": 0, "too_close_to_tell": 3}, "on_each_pair's_order": {"agree": 40, "disagree": 0, "too_close_to_tell": 5}, "mean_difference": -0.13, "mean_absolute_difference_as_percent_of_the_mean_size": 33.4, "mean_absolute_difference_in_changes_between_members_as_percent_of_their_mean_size": 23.2}, "RPBE against r²SCAN+rVV10": {"on_each_member's_sign": {"agree": 8, "disagree": 0, "too_close_to_tell": 2}, "on_each_pair's_order": {"agree": 41, "disagree": 0, "too_close_to_tell": 4}, "mean_difference": -0.071, "mean_absolute_difference_as_percent_of_the_mean_size": 18.8, "mean_absolute_difference_in_changes_between_members_as_percent_of_their_mean_size": 16.2}, "TASK against r²SCAN+rVV10": {"on_each_member's_sign": {"agree": 8, "disagree": 0}, "on_each_pair's_order": {"agree": 34, "disagree": 0, "too_close_to_tell": 2}, "mean_difference": 0.117, "mean_absolute_difference_as_percent_of_the_mean_size": 31.4, "mean_absolute_difference_in_changes_between_members_as_percent_of_their_mean_size": 16.4}}}, {"quantity": "the upward polarisation in the film's middle, as a share of the bulk's at the same strain, after relaxing from the upward state", "methods_and_checks": ["Each is a shorted, periodic stack at 0 K, relaxed in r²SCAN+rVV10 in VASP from one domain, with interfaces that the learned potential PET-MAD proposed. The other methods are single points on that structure. The electrodes are strained onto the film, by amounts and in cells that can differ between members. An alloy is one ordered arrangement. A stack with an electrode of pure Fe, Co or Ni has collinear spin, and any other has no spin, even if it's magnetic. The barriers' changes on switching also miss our mark. Eight are a mean of 0.7 eV (130%) from measured ones, which is worse than guessing no change. SrRuO₃'s screening length on BaTiO₃ is 2.1 and 3.4 times two measured ones. An electrode twice as thick moved two stacks' changes by 0.05 eV (14 and 10%). Faces of nearly the same energy can have very different barriers, and the search can miss a lower one. Between HfO₂, Hf₀.₅Zr₀.₅O₂ and ZrO₂ on one electrode, beyond the usual shift between those films, 30% of the barriers differed by over 0.25 eV (14% of their mean), and the worst by 2.5 eV, which can reverse the change on switching. So such a difference may come from the face that was found, and not from the film or electrode."], "members": [{"member": "Ag(001)", "note": "Its cell has 16 Å², with an electrode strained by up to 3%. Polarised upwards: Its polarisation reversed. It has doubts on the k-mesh and spin. ", "r²SCAN+rVV10": -1.03}, {"member": "Al(001)", "note": "Its cell has 16 Å², with an electrode strained by up to 1%. Polarised upwards: Its polarisation reversed. It has doubts on a distorted electrode, the k-mesh and spin. ", "r²SCAN+rVV10": -1.08}, {"member": "Au(001)", "note": "Its cell has 16 Å², with an electrode strained by up to 4%. Polarised upwards: Its polarisation reversed. It has doubts on the k-mesh and carriers that may spill into the film in r²SCAN+rVV10.", "r²SCAN+rVV10": -0.97}, {"member": "Ir(001)", "note": "Its cell has 16 Å², with an electrode strained by up to 3%. Polarised upwards: Its polarisation reversed. It has doubts on spin and carriers that may spill into the film in r²SCAN+rVV10.", "r²SCAN+rVV10": -0.91}, {"member": "Pd(001)", "note": "Its cell has 16 Å², with an electrode strained by up to 2%. Polarised upwards: Its polarisation reversed. It has doubts on spin and carriers that may spill into the film in r²SCAN+rVV10.", "r²SCAN+rVV10": -0.9}, {"member": "Pt(001)", "note": "Its cell has 16 Å², with an electrode strained by up to 1%. Polarised upwards: Its polarisation reversed. It has doubts on spin and carriers that may spill into the film in r²SCAN+rVV10.", "r²SCAN+rVV10": -0.93}, {"member": "SrO-ended SrMoO₃(001)", "note": "Its cell has 16 Å², with an electrode strained by up to 1%. Polarised upwards: Its polarisation reversed. It has doubts on the k-mesh, spin and carriers that may spill into the film in r²SCAN+rVV10.", "r²SCAN+rVV10": -0.93}, {"member": "SrO-ended SrRuO₃(001)", "note": "Its cell has 16 Å², with an electrode strained by up to 1%. It has doubts on spin and a band edge that may pin a lower method.", "r²SCAN+rVV10": 0.62}, {"member": "SrO-ended SrVO₃(001)", "note": "Its cell has 16 Å², with an electrode strained by up to 4%. Polarised upwards: Its polarisation reversed. It has doubts on the k-mesh, spin and carriers that may spill into the film in r²SCAN+rVV10.", "r²SCAN+rVV10": -0.89}, {"member": "TiN(001)", "note": "Its cell has 16 Å², with an electrode strained by up to 6%. Polarised upwards: Its polarisation reversed. It has doubts on the k-mesh, spin, carriers that may spill into the film in r²SCAN+rVV10 and a barrier that electrons in the film probably pin. ", "r²SCAN+rVV10": -1.03}]}, {"quantity": "the downward polarisation in the film's middle, as a share of the bulk's at the same strain, after relaxing from the downward state", "methods_and_checks": ["Each is a shorted, periodic stack at 0 K, relaxed in r²SCAN+rVV10 in VASP from one domain, with interfaces that the learned potential PET-MAD proposed. The other methods are single points on that structure. The electrodes are strained onto the film, by amounts and in cells that can differ between members. An alloy is one ordered arrangement. A stack with an electrode of pure Fe, Co or Ni has collinear spin, and any other has no spin, even if it's magnetic. The barriers' changes on switching also miss our mark. Eight are a mean of 0.7 eV (130%) from measured ones, which is worse than guessing no change. SrRuO₃'s screening length on BaTiO₃ is 2.1 and 3.4 times two measured ones. An electrode twice as thick moved two stacks' changes by 0.05 eV (14 and 10%). Faces of nearly the same energy can have very different barriers, and the search can miss a lower one. Between HfO₂, Hf₀.₅Zr₀.₅O₂ and ZrO₂ on one electrode, beyond the usual shift between those films, 30% of the barriers differed by over 0.25 eV (14% of their mean), and the worst by 2.5 eV, which can reverse the change on switching. So such a difference may come from the face that was found, and not from the film or electrode."], "members": [{"member": "Ag(001)", "note": "Its cell has 16 Å², with an electrode strained by up to 3%. Polarised upwards: Its polarisation reversed. It has doubts on the k-mesh and spin. ", "r²SCAN+rVV10": 1.04}, {"member": "Al(001)", "note": "Its cell has 16 Å², with an electrode strained by up to 1%. Polarised upwards: Its polarisation reversed. It has doubts on a distorted electrode, the k-mesh and spin. ", "r²SCAN+rVV10": 1.09}, {"member": "Au(001)", "note": "Its cell has 16 Å², with an electrode strained by up to 4%. Polarised upwards: Its polarisation reversed. It has doubts on the k-mesh and carriers that may spill into the film in r²SCAN+rVV10.", "r²SCAN+rVV10": 0.97}, {"member": "Ir(001)", "note": "Its cell has 16 Å², with an electrode strained by up to 3%. Polarised upwards: Its polarisation reversed. It has doubts on spin and carriers that may spill into the film in r²SCAN+rVV10.", "r²SCAN+rVV10": 0.91}, {"member": "Pd(001)", "note": "Its cell has 16 Å², with an electrode strained by up to 2%. Polarised upwards: Its polarisation reversed. It has doubts on spin and carriers that may spill into the film in r²SCAN+rVV10.", "r²SCAN+rVV10": 0.91}, {"member": "Pt(001)", "note": "Its cell has 16 Å², with an electrode strained by up to 1%. Polarised upwards: Its polarisation reversed. It has doubts on spin and carriers that may spill into the film in r²SCAN+rVV10.", "r²SCAN+rVV10": 0.95}, {"member": "SrO-ended SrMoO₃(001)", "note": "Its cell has 16 Å², with an electrode strained by up to 1%. Polarised upwards: Its polarisation reversed. It has doubts on the k-mesh, spin and carriers that may spill into the film in r²SCAN+rVV10.", "r²SCAN+rVV10": 0.92}, {"member": "SrO-ended SrVO₃(001)", "note": "Its cell has 16 Å², with an electrode strained by up to 4%. Polarised upwards: Its polarisation reversed. It has doubts on the k-mesh, spin and carriers that may spill into the film in r²SCAN+rVV10.", "r²SCAN+rVV10": 0.87}, {"member": "TiN(001)", "note": "Its cell has 16 Å², with an electrode strained by up to 6%. Polarised upwards: Its polarisation reversed. It has doubts on the k-mesh, spin, carriers that may spill into the film in r²SCAN+rVV10 and a barrier that electrons in the film probably pin. "}]}]}